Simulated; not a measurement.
{"formula": "ZrTa2Ru2", "space_group": "Cmcm", "property": "optical response and colour of a metal", "method": {"name": "r²SCAN", "program": "dft", "known_error": "In our tests on 21 metals, its reflectance near 633 nm missed the measured one by 4 percentage points in the median, but by 19 to 28 in copper, TiN and AuAl₂, and in an earlier test by 38 in VN."}, "notes": ["The spectrum is that of independent particles, without local fields or spin–orbit coupling. The free electrons' damping isn't calculated, but taken as 0.1 eV. The transitions between bands are smeared by 0.1 eV, and their lifetimes, which would smooth peaks and dips, are left out.", "A reflectance is a flat surface's at normal incidence, and the colour is that of its mirror reflection in daylight. They and ε are means over polarisations. The film is free-standing and has that mean ε, and the sunlight is AM1.5G. The sphere is far smaller than the wavelength, and a value for a range is a mean over photon energy. The dip is the lowest clear local minimum from 390 to 750 nm, and its place is only rough.", "The lowest plasmon is taken as the first energy at which ε₁ rises through zero with an ε₂ under 2, or under 5 if that zero is sharp. The strongest peak of energy loss can lie far higher. Over 8 eV ε₁ often grazes zero, so the plasmon can be many eV wide, and another zero could have counted. Its energy hasn't been tested against measurement."], "values": {"unscreened_plasma_energy_of_free_electrons_eV": 4.02, "least_unscreened_plasma_energy_over_polarisations_eV": 2.31, "polarisation_of_plasmon_and_onset": "along a", "lowest_plasmon_eV": 15.54, "interband_onset_eV": null, "reflectance_percent": {"450 nm": 57, "550 nm": 56, "633 nm": 55, "650 nm": 54}, "permittivity_at_633_nm": {"ε1": 9.5, "ε2": 27}, "dip_in_reflectance": {"wavelength_nm": 720, "reflectance_percent": 53}, "interband_ε2": {"0.5 eV": 86, "0.75 eV": 52, "1 eV": 38, "1.25 eV": 32, "1.5 eV": 26, "2 eV": 27, "3 eV": 23, "5 eV": 14}, "colour_CIELAB": {"L*": 79, "a*": -1, "b*": -2, "C*": 2}, "sunlight_absorbed_by_an_opaque_piece_percent": 41, "daylight_through_a_10_nm_film_percent": 15, "width_of_hyperbolic_range_eV": 0.0, "absorption_of_a_small_sphere_in_water_um2_per_um3": {"400 to 700 nm": 9.0, "700 to 1350 nm": 4.5}, "mean_interband_ε2_from_800_to_2500_nm": 44}, "structure": {"cell": {"a": 3.235, "b": 23.003, "c": 4.519}, "sites": [["Zr", "4c", 0, 0.1454, 0.25], ["Ta", "4c", 0, 0.7542, 0.25], ["Ta", "4c", 0, 0.9533, 0.25], ["Ru", "4c", 0, 0.3543, 0.25], ["Ru", "4c", 0, 0.5462, 0.25]], "relaxed_in": "r²SCAN", "starting_structure": "a calculated one from the Alexandria database"}, "ground_state": {"method": "r²SCAN", "program": "dft", "energy_above_hull_meV_per_atom": 92, "magnetic_order": "none"}, "notes_on_the_results": {"notes": ["The free electrons' plasma energy is 4.02 eV (4.8 along a, 2.3 along b and 4.5 along c). The plasmon is given for light polarised along a, where the crystal conducts best. That polarisation's ε₁ first rises through zero at 1.29 eV, but with an ε₂ of 26 that is too damped to count as a plasmon. The lowest zero that is sharp, or has little loss, is the plasmon at 15.54 eV.", "For light polarised along a, the ε₂ of the transitions between bands is already over 1 at 0.3 eV, the lowest energy that is looked at, so no onset is given. A clear window, in which it stays under 1 just above the plasmon, is looked for only where the plasmon lies under 5 eV.", "The absorption of a small sphere of it in water has no strong, clear peak between 0.5 and 5 eV, but rises to 37 μm² per μm³ by 5 eV. The sphere's plasmon needs ε₁ near −3.5 and a small ε₂.", "From 2.83 eV to 3.36 eV, ε₁ is negative for one polarisation and positive for another, and that is the widest of several such stretches. But to count as hyperbolic it has to be larger in size than ε₂ in both, and no such range is 0.05 eV wide. Within that stretch it comes nearest at 3.20 eV, where ε is −0.01 + 22i along a, −4.1 + 21i along b and 1.5 + 22i along c."]}, "run_times": {"this_property": ["r²SCAN single point with independent-particle optics (10 atoms, 450 k-points, 174 bands, k·p interpolation between the k-points): 5.2 min on 4 vCPUs (Intel Xeon)."]}}